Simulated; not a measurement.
{"formula": "Cs2TiO(P2O7)", "space_group": "Pnma", "property": "electric field gradients and quadrupole couplings", "method": {"name": "r²SCAN", "program": "dft", "known_error": "In our tests on 74 crystals, 83 quadrupole couplings of various elements lay typically 10% from the measured ones, and within 25% four times in five, though small ones can be far off."}, "notes": ["The gradients are for atoms at rest. Vzz is the tensor's principal value of largest size. A coupling is the size of eQVzz/h, for the isotope's tabulated quadrupole moment Q (Stone, IAEA, INDC(NDS)-0833, 2021). A site's number counts its element's sites in the structure's order.", "The remaining notes are on the crystal's structure and ground state.", "In a wide-gap oxide of Ti, V, Nb, Ta, Mo or W, the gap in r²SCAN is typically 0 to 15% below the measured edge of absorption, by our tests."], "values": {"sites": {"Cs1": {"Vzz_1e21_V_per_m2": -6.13, "asymmetry": 0.04, "isotope": "133Cs", "quadrupole_coupling_size_MHz": 0.508, "highest_NQR_line_MHz": 0.109}, "Cs2": {"Vzz_1e21_V_per_m2": 4.7, "asymmetry": 0.51, "isotope": "133Cs", "quadrupole_coupling_size_MHz": 0.39, "highest_NQR_line_MHz": 0.081}, "Ti": {"Vzz_1e21_V_per_m2": -0.92, "asymmetry": 0.59, "Vzz_axis": "at 17° to its shortest bond (to O)", "isotope": "49Ti", "quadrupole_coupling_size_MHz": 5.49, "highest_NQR_line_MHz": 1.13}, "P": {"Vzz_1e21_V_per_m2": 5.91, "asymmetry": 0.79}, "O1": {"Vzz_1e21_V_per_m2": 12.6, "asymmetry": 0.52, "isotope": "17O", "quadrupole_coupling_size_MHz": 7.82, "highest_NQR_line_MHz": 2.24}, "O2": {"Vzz_1e21_V_per_m2": -1.7, "asymmetry": 0.18, "isotope": "17O", "quadrupole_coupling_size_MHz": 1.05, "highest_NQR_line_MHz": 0.313}, "O3": {"Vzz_1e21_V_per_m2": 7.6, "asymmetry": 0.08, "isotope": "17O", "quadrupole_coupling_size_MHz": 4.7, "highest_NQR_line_MHz": 1.41}, "O4": {"Vzz_1e21_V_per_m2": 9.31, "asymmetry": 0.11, "isotope": "17O", "quadrupole_coupling_size_MHz": 5.76, "highest_NQR_line_MHz": 1.72}, "O5": {"Vzz_1e21_V_per_m2": 9.02, "asymmetry": 0.26, "isotope": "17O", "quadrupole_coupling_size_MHz": 5.58, "highest_NQR_line_MHz": 1.65}}}, "structure": {"cell": {"a": 13.484, "b": 7.284, "c": 9.622}, "sites": [["Cs", "4c", 0.0907, 0.25, 0.126], ["Cs", "4c", 0.3963, 0.25, 0.9074], ["Ti", "4c", 0.2899, 0.25, 0.4786], ["P", "8d", 0.1555, 0.0472, 0.7247], ["O", "4c", 0.1548, 0.25, 0.7947], ["O", "4c", 0.4033, 0.25, 0.5423], ["O", "8d", 0.0525, 0.517, 0.6997], ["O", "8d", 0.2161, 0.5624, 0.8308], ["O", "8d", 0.2173, 0.0649, 0.5913]], "relaxed_in": "r²SCAN", "starting_structure": "a calculated one from the Materials Project"}, "ground_state": {"method": "r²SCAN", "program": "dft", "energy_above_hull_meV_per_atom": 8, "magnetic_order": "none"}, "run_times": {"this_property": ["r²SCAN single point with electric field gradients (52 atoms, 54 k-points): 33 s on 16 vCPUs (Intel Xeon)."]}}